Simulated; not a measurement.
{"formula": "La3Ta2N5Se2", "space_group": "I4/mmm", "property": "surface energy and band edges", "of": {"face": "(1 1 0)", "termination": "half a plane of N, with La3Ta2NSe2 at 1.46 Å beneath it as cut"}, "method": {"name": "r²SCAN on a slab, with HSE06 for the band edges that are marked so", "program": "dft", "known_error": "In our tests on ten faces, ionisation energies were on average 0.4 eV off in HSE06 and 0.8 in r²SCAN, and up to 1.1 and 1.7 too low (MgO), and seven faces' affinities 0.3 and 0.4 eV off on average, and up to 0.9 and 1.2; the surface energy is untested."}, "notes": ["The cut leaves half of one plane on each side, and a face that ends in a whole plane can have very different values.", "The cut breaks 14.3 La–N (2.68 to 2.96 Å), 5.7 La–Se (3.08 Å) and 5.7 Ta–N (2.07 Å) bonds per nm², for the two new faces together.", "The slab is bare and stoichiometric. A learned potential (PET-OMat) chose its cut and starting positions, from which r²SCAN relaxed it, with its middle held. A reconstruction may have been missed.", "The remaining notes are on the crystal's structure and ground state.", "With spin–orbit coupling a gap in r²SCAN is usually too narrow, so it needn't be nearer the real one than the gap without."], "caution": "Some of these results are doubtful; see the notes after them.", "values": {"surface_energy_J_per_m2": 1.07, "ionisation_energy_eV": 4.92, "electron_affinity_eV": 4.44, "ionisation_energy_hse06_eV": 5.24, "electron_affinity_hse06_eV": 4.36, "gap_at_face_eV": 0.48, "tensile_surface_stress_averaged_over_directions_N_per_m": -0.1, "outer_atoms_move_out_from_slab_middle_A": {"N": -0.52}}, "structure": {"cell": {"a": 4.118, "c": 23.997}, "sites": [["La", "2a", 0, 0, 0], ["La", "4e", 0, 0, 0.1604], ["Ta", "4e", 0, 0, 0.4189], ["N", "2b", 0, 0, 0.5], ["N", "8g", 0, 0.5, 0.0886], ["Se", "4e", 0, 0, 0.2983]], "relaxed_in": "r²SCAN", "starting_structure": "a calculated one from the Alexandria database", "slab": {"atoms": 72, "thickness_A": 17.5, "surface_cell": {"a": 5.82, "b": 12.35, "gamma": 103.6}}}, "ground_state": {"method": "r²SCAN", "program": "dft", "energy_above_hull_meV_per_atom": 0, "magnetic_order": "none"}, "notes_on_the_results": {"notes": ["The surface stress isn't converged with thickness: a thinner slab gives -0.3 N/m.", "The values leave out spin–orbit coupling, which takes the crystal's gap from 0.48 to 0.33 eV, and can move both band edges.", "The remaining notes are on the crystal's structure and ground state.", "In r²SCAN, a gap as narrow as this crystal's is often half the real one, or less."]}, "run_times": {"this_property": ["The learned potential PET-OMat, first guess at the structure, which DFT may not use (12 atoms): 8 s on 4 vCPUs (AMD EPYC).", "The learned potential PET-OMat, screening and relaxations of candidate slabs, 4 runs (at most 128 atoms): from 66 s (1 face) to 4.3 min (12 faces) on 16 vCPUs, summing to 9.5 min.", "r²SCAN relaxation in a fixed cell, 6 runs (cell with vacuum): from 53 s (48 atoms, 8 k-points, 6 steps) to 2.6 min (120 atoms, 6 k-points, 8 steps) on 16 vCPUs (AMD EPYC), summing to 9.3 min.", "r²SCAN single point, 17 runs: from 19 s (48 atoms, 6 k-points, cell with vacuum) to 4.3 min (60 atoms, 56 k-points, cell with vacuum) on 16 vCPUs (AMD EPYC), summing to 23 min.", "r²SCAN single point, 3 runs (12 atoms): from 30 s (180 k-points) to 42 s (210 k-points) on 4 vCPUs (AMD EPYC), summing to 1.9 min.", "r²SCAN single point with band energies, 3 runs (cell with vacuum): from 2.0 min (72 atoms, 15 k-points, bands at 22 k-points) to 4.3 min (120 atoms, 12 k-points, bands at 17 k-points) on 16 vCPUs (AMD EPYC), summing to 10 min.", "r²SCAN single point with band energies (12 atoms, 147 k-points, bands at 1 k-point): 13 s on 4 vCPUs (AMD EPYC).", "HSE06 single point with band energies (12 atoms, 147 k-points, bands at 3 k-points): 28 s on 16 vCPUs (AMD EPYC).", "HSE06 single point (12 atoms, 147 k-points): 73 s on 16 vCPUs (AMD EPYC).", "HSE06 single point, 3 runs (cell with vacuum): from 1.9 min (48 atoms, 6 k-points) to 4.4 min (72 atoms, 4 k-points) on 16 vCPUs (AMD EPYC), summing to 11 min.", "Together these used 17 vCPU-hours.", "These runs were for 5 cuts of its faces together."]}}